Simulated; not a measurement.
{"molecule": "Zr(NEtMe)", "what": "How (ethylmethylamido)zirconium ionises, takes up an electron and breaks into ions, in the gas", "formula": "C3H8NZr", "ligands": {"NEtMe": "ethylmethylamido"}, "about": "Each species is calculated as one molecule in vacuum, in its lowest form found. Molecules are chosen to fill series, and some have never been made.", "series": ["The ions of M(NEtMe), in the gas", "The ions of ZrX, in the gas", "The ions of ZrClₙ(NEtMe), in the gas", "The ions of Zr(NEtMe)ₙ, in the gas", "Ions by the loss of NEtMe from M(NEtMe), in the gas", "Ions by the loss of X from ZrX, in the gas", "Ions by the loss of NEtMe from ZrClₙ(NEtMe), in the gas", "Ions by the loss of NEtMe from Zr(NEtMe)ₙ, in the gas"], "method": {"program": "PySCF 2.15.1, with density fitting. Our own code converges most of its orbitals, by direct minimisation, moves the atoms, and does some of its sums in a faster order.", "structures": "Relaxed in ωB97X-D3(BJ) and def2-TZVP (def2-SVP on C and H past 12 atoms), with core potentials beyond Kr, and with diffuse s and p functions for an anion. Differences of its forces gave the harmonic vibrations. Hirshfeld's charges and spins rest on spherical, spin-restricted Hartree–Fock atoms in their ground configurations, with fractional fillings.", "search": "A neutral's shapes, conformers and spins were searched with the learned potential OrbMol-v2, and then with DFT. Each ion was relaxed in its likely spins, first in def2-SVP, from the neutral's structure, from forms that the potential proposed and, with up to 8 atoms, from stretched and bent ones. It's the lowest form that any start reached, even if its bonds changed. Other isomers weren't searched for, and may lie lower.", "energies": "Differences of single points on those structures, with all electrons and scalar relativity (X2C), in x2c-TZVPPall with diffuse s, p and d functions (on H, x2c-TZVPall with a diffuse s). Each electronic state is the lowest found in ωB97X-D3(BJ), and the other methods start from it. Open shells are unrestricted, and so is a singlet where that was found to lower it. The main method is ωB97M-V, whose VV10 term is added after convergence, and B2GP-PLYP is a double hybrid. Each species has the spin that is lowest in ωB97M-V, unless all three other functionals put another lower. PBE0, and r²SCAN more so, tend to spread a hole or an extra electron too widely, which makes such ions too stable. An anion counts only if it holds its electron, in ωB97M-V and at its own structure, since the energy of one that doesn't depends on the basis.", "CCSD(T)": "On BHandHLYP's determinant of the same state, in x2c-QZVPPall with diffuse s to f functions (on H, x2c-TZVPPall with diffuse s and p). The empty orbitals are cut to the natural ones with fillings over about 10⁻⁴, and MP2 adds the rest. The valence is correlated, with the outer core of groups 1 to 12 and the filled d shell of groups 13 and 14. It isn't extrapolated to a complete basis.", "shared_terms": "Every method's value includes the same spin–orbit shift, from two-component X2C with Boettger's screening, in a split-valence basis, with 30% exact and 70% non-collinear Slater exchange, whose spin part is scaled where a transition metal's spin would otherwise change. In tests that scaling itself lowered a state by up to 0.14 eV (2% of an ionisation energy), and which states had it isn't recorded. The shift can also miss much of a degenerate level's lowering, which matters most in small radicals of heavy metals. Adiabatic values and thresholds are for 0 K, with the same unscaled zero-point energies. Vertical ones have none. An affinity is positive where the anion lies below the neutral.", "neutrals_whose_search_was_refined_in_PBE0-D3(BJ)_in_dft": ["NEtMe"]}, "checks_against_measurements": ["On 24 measured vertical ionisation energies of transition metals' compounds (d⁰ and d¹⁰ halides and oxides, metallocenes and two carbonyls), ωB97M-V is off by a mean of 0.22 eV (2.3%), which passes the limit of 5% that was set beforehand, as do its trends. It had no case like this one, so this counts as unchecked.", "On 23 measured adiabatic ionisation energies of transition metals' compounds (small oxides, carbonyls, Cp compounds and three monofluorides), ωB97M-V is off by a mean of 0.22 eV (2.9%), which passes the limit of 5% that was set beforehand, as do its trends. It had no case like this one, so this counts as unchecked.", "On 36 measured adiabatic electron affinities of transition metals' compounds (mostly oxides and carbonyls, with only two halides), ωB97M-V is off by a mean of 0.20 eV (9.8%), which passes the limit of 12% that was set beforehand, as do its trends. It had no case like this one, so this counts as unchecked.", "On 14 measured vertical detachment energies (two thirds of them of metal halides' closed-shell anions), ωB97M-V is off by a mean of 0.13 eV (2.7%), but that is too few to judge. It gave no value for 1 more. Its mean signed error is -2.0%, and its largest is 0.22 eV. Its differences between related molecules are 17% off, and 5 of the 5 that are clearly not zero have the right sign. The other methods' mean errors are PBE0-D3(BJ) 11.1% on 14, r²SCAN-D4 15.0% on 14, B2GP-PLYP-D3(BJ) 5.4% on 14, CCSD(T) 1.2% on 14.", "On 16 measured thresholds of dissociative ionisation (of halomethanes, three hydrides and three carbonyls), ωB97M-V is off by a mean of 0.25 eV (2.1%), which passes the limit of 3% that was set beforehand, as do its trends. It had no case like this one, so this counts as unchecked.", "Vertical affinities and the other thresholds have no check of their own."], "check_of_the_search": "120 of these molecules, of up to 25 atoms, were drawn at random and calculated again from other starts, with twice the search. Of 63 main-group ones, 59 kept their ionisation energies and adiabatic affinity within 0.05 eV (about 0.5% of an ionisation energy), and in 1 a value changed by over 0.2 eV or only one search found the ion. Of 57 with a transition metal, 54 kept their ionisation energies and adiabatic affinity within 0.05 eV (about 0.5% of an ionisation energy), and in none a value changed by over 0.2 eV or only one search found the ion.", "check_in_a_second_code": "Psi4 1.11 repeated ωB97M-V's single points for 56 small molecules drawn at random, from its own first guess and with no search for the electronic state. Of 99 adiabatic ionisation energies and affinities, 88 agree within 0.02 eV (about 0.2% of an ionisation energy, or 1% of an affinity), and 9 differ by over 0.1 eV. In 8 of those Psi4's total energies are the higher, as they would be if it stopped in a higher state. The median difference is 0.3 meV. ", "doubts": ["One determinant may give only part of the spin–orbit lowering of the free Zr, so thresholds that produce it may be too high.", "One determinant may give only part of the spin–orbit lowering of the free Zr⁺, so thresholds that produce it may be too high.", "One determinant may give only part of the spin–orbit lowering of the free Zr⁻, so thresholds that produce it may be too high.", "Some of these results are doubtful; see the notes after them."], "ionisation": {"vertical_ionisation_energy": {"eV": {"ωB97M-V": 5.79, "PBE0-D3(BJ)": 5.54, "r²SCAN-D4": 5.5, "B2GP-PLYP-D3(BJ)": 5.65, "CCSD(T)": 5.89}, "agreement": "They agree on its sign, and span 0.39 eV (7% of ωB97M-V's).", "of_which_eV": {"spin–orbit": 0.02}}, "adiabatic_ionisation_energy": {"the_ion_is": "rearranged", "eV": {"ωB97M-V": 5.65, "PBE0-D3(BJ)": 5.39, "r²SCAN-D4": 5.38, "B2GP-PLYP-D3(BJ)": 5.55, "CCSD(T)": 5.78}, "agreement": "They agree on its sign, and span 0.40 eV (7% of ωB97M-V's).", "of_which_eV": {"zero-point": 0.01, "spin–orbit": 0.02}}, "the_ion's_relaxation_from_the_neutral's_structure_in_ωB97M-V_eV": -0.15, "the_orbital_that_is_emptied_in_ωB97M-V": {"percent_on": {"Zr 5s": 86, "Zr 4d": 9}, "rms_radius_Å": 2.1, "without_that_electron_it_is_a": "triplet"}, "notes": ["Zr(NEtMe)⁺ has 1 new Zr–C contact at a bonding distance (2.57 Å) and 1 new Zr–H contact at a bonding distance (2.24 Å).", "A spectrum is unlikely to show the adiabatic value, since that form is so unlike the neutral, and a barrier may lie between them."]}, "attachment": {"vertical_electron_affinity": {"eV": {"ωB97M-V": 0.28, "PBE0-D3(BJ)": 0.45, "r²SCAN-D4": 0.51, "B2GP-PLYP-D3(BJ)": 0.18, "CCSD(T)": 0.28}, "agreement": "They agree on its sign, and span 0.33 eV (118% of ωB97M-V's).", "of_which_eV": {"spin–orbit": -0.02}}, "adiabatic_electron_affinity": {"eV": {"ωB97M-V": 0.44, "PBE0-D3(BJ)": 0.55, "r²SCAN-D4": 0.61, "B2GP-PLYP-D3(BJ)": 0.33, "CCSD(T)": 0.42}, "agreement": "They agree on its sign, and span 0.28 eV (64% of ωB97M-V's).", "of_which_eV": {"zero-point": 0.04, "spin–orbit": -0.02}}, "anion's_vertical_detachment_energy": {"eV": {"ωB97M-V": 0.52, "PBE0-D3(BJ)": 0.64, "r²SCAN-D4": 0.66, "B2GP-PLYP-D3(BJ)": 0.44, "CCSD(T)": 0.5}, "agreement": "They agree on its sign, and span 0.22 eV (42% of ωB97M-V's).", "of_which_eV": {"spin–orbit": -0.03}}, "the_ion's_relaxation_from_the_neutral's_structure_in_ωB97M-V_eV": -0.11, "the_extra_electron's_orbital_in_the_relaxed_anion_in_ωB97M-V": {"percent_on": {"Zr 4d": 91, "beyond the free atoms' filled and partly filled shells": 6}, "rms_radius_Å": 1.7, "without_that_electron_it_is_a": "doublet"}}, "breaking": {"a_threshold_is": "The least energy that an electron has to bring, for two parts at rest in their lowest forms. An ion can appear later than that, since no barrier or rate of breaking is calculated, and attachment happens only at the molecule's resonances, which aren't calculated either. A negative threshold means that the step gives out energy. To break a bond into neutrals or an ion pair, an electron usually has to excite the molecule first, which can take several eV more than the energy given. Only the breaks that are listed were calculated, and another, such as one within a ligand or the loss of H2 or HX, may need less.", "breaks": [{"parts": [{"species": "Zr", "name": "zirconium atom", "spins": {"Zr": "triplet", "Zr⁺": "quartet", "Zr⁻": "quartet"}, "in_ωB97M-V_eV": {"adiabatic ionisation energy": 6.56, "adiabatic electron affinity": 0.29}}, {"species": "NEtMe", "name": "ethylmethylaminyl radical", "spins": {"NEtMe": "doublet", "NEtMe⁺": "singlet", "NEtMe⁻": "singlet"}, "in_ωB97M-V_eV": {"adiabatic ionisation energy, to NEtMe⁺ (rearranged)": 5.19, "adiabatic electron affinity": 0.57}, "notes": ["NEtMe⁺ has 1 stretched or broken C–H bond (1.97 Å) and 1 new N–H contact at a bonding distance (1.02 Å).", "In the search's def2-SVP, the lowest form with the neutral's bonds is a triplet 3.6 eV higher, which may not be a minimum."]}], "thresholds": [{"bond dissociation energy at 0 K": "Zr(NEtMe) → Zr + NEtMe", "eV": {"ωB97M-V": 3.38, "PBE0-D3(BJ)": 3.47, "r²SCAN-D4": 3.38, "B2GP-PLYP-D3(BJ)": 3.51, "CCSD(T)": 3.61}, "agreement": "They agree on its sign, and span 0.23 eV (7% of ωB97M-V's).", "of_which_eV": {"zero-point": -0.1, "spin–orbit": -0.02}}, {"dissociative ionisation": "e⁻ + Zr(NEtMe) → Zr⁺ + NEtMe + 2 e⁻", "eV": {"ωB97M-V": 9.94, "PBE0-D3(BJ)": 9.8, "r²SCAN-D4": 9.74, "B2GP-PLYP-D3(BJ)": 10.03, "CCSD(T)": 10.23}, "agreement": "They agree on its sign, and span 0.49 eV (5% of ωB97M-V's).", "of_which_eV": {"zero-point": -0.1, "spin–orbit": 0.02}, "dissociation_energy_of_Zr(NEtMe)⁺_into_these_in_ωB97M-V_eV": 4.29}, {"dissociative ionisation": "e⁻ + Zr(NEtMe) → Zr + NEtMe⁺ (rearranged) + 2 e⁻", "eV": {"ωB97M-V": 8.57, "PBE0-D3(BJ)": 8.75, "r²SCAN-D4": 8.75, "B2GP-PLYP-D3(BJ)": 8.68, "CCSD(T)": 8.83}, "agreement": "They agree on its sign, and span 0.26 eV (3% of ωB97M-V's).", "of_which_eV": {"zero-point": 0.03, "spin–orbit": -0.02}, "dissociation_energy_of_Zr(NEtMe)⁺_into_these_in_ωB97M-V_eV": 2.92}, {"dissociative attachment": "e⁻ + Zr(NEtMe) → Zr⁻ + NEtMe", "eV": {"ωB97M-V": 3.09, "PBE0-D3(BJ)": 2.87, "r²SCAN-D4": 2.71, "B2GP-PLYP-D3(BJ)": 3.31, "CCSD(T)": 3.3}, "agreement": "They agree on its sign, and span 0.60 eV (19% of ωB97M-V's).", "of_which_eV": {"zero-point": -0.1, "spin–orbit": 0.02}, "dissociation_energy_of_Zr(NEtMe)⁻_into_these_in_ωB97M-V_eV": 3.53}, {"dissociative attachment": "e⁻ + Zr(NEtMe) → Zr + NEtMe⁻", "eV": {"ωB97M-V": 2.82, "PBE0-D3(BJ)": 2.98, "r²SCAN-D4": 2.88, "B2GP-PLYP-D3(BJ)": 2.94, "CCSD(T)": 2.98}, "agreement": "They agree on its sign, and span 0.16 eV (6% of ωB97M-V's).", "of_which_eV": {"zero-point": -0.18, "spin–orbit": -0.02}, "dissociation_energy_of_Zr(NEtMe)⁻_into_these_in_ωB97M-V_eV": 3.25}, {"ion pair": "e⁻ + Zr(NEtMe) → Zr⁻ + NEtMe⁺ (rearranged) + e⁻", "eV": {"ωB97M-V": 8.28, "PBE0-D3(BJ)": 8.15, "r²SCAN-D4": 8.08, "B2GP-PLYP-D3(BJ)": 8.49, "CCSD(T)": 8.52}, "agreement": "They agree on its sign, and span 0.44 eV (5% of ωB97M-V's).", "of_which_eV": {"zero-point": 0.03, "spin–orbit": 0.02}}]}], "notes": ["In ωB97M-V the lowest dissociative ionisation here is e⁻ + Zr(NEtMe) → Zr + NEtMe⁺ (rearranged) + 2 e⁻, at 8.57 eV. It's the lowest in the other methods too.", "Of the thresholds given, the lowest whose ion keeps its own bonds is e⁻ + Zr(NEtMe) → Zr⁺ + NEtMe + 2 e⁻, at 9.94 eV.", "In ωB97M-V the lowest dissociative attachment here is e⁻ + Zr(NEtMe) → Zr + NEtMe⁻, at 2.82 eV. Another is lower in PBE0-D3(BJ) and r²SCAN-D4."]}, "structures": [{"species": "Zr(NEtMe)", "spin": "doublet", "⟨S²⟩_in_ωB97M-V": 0.77, "spins_relaxed": ["doublet", "quartet"], "electronic_energies_of_other_low_spins_over_this_one_eV": {"quartet": {"ωB97M-V": 0.31, "PBE0-D3(BJ)": -0.04, "r²SCAN-D4": -0.09, "B2GP-PLYP-D3(BJ)": 0.3}}, "starts_relaxed": {"by the learned potential": 50, "by DFT": 4}, "in_ωB97X-D3(BJ)": {"parts": [{"part": "Zr", "count": 1, "Hirshfeld_charge_e": 0.09, "Hirshfeld_spin": 0.99}, {"part": "NEtMe", "count": 1, "distances_Å": {"Zr–N": 1.975}, "Hirshfeld_charge_e": -0.08, "Hirshfeld_spin": 0.01}], "zero_point_energy_eV": 2.998, "atoms_Å": "Zr 0.000 0.000 0.000; C -2.544 2.646 -1.667; C -2.132 2.070 -0.313; N -1.837 0.641 -0.338; C -2.967 -0.236 -0.587; H -1.757 2.467 -2.416; H -3.477 2.194 -2.036; H -2.709 3.732 -1.587; H -2.917 2.267 0.443; H -1.227 2.597 0.044; H -2.650 -1.289 -0.509; H -3.769 -0.071 0.157; H -3.392 -0.093 -1.596"}}, {"species": "Zr(NEtMe)⁺", "spin": "triplet", "⟨S²⟩_in_ωB97M-V": 2.01, "spins_relaxed": ["singlet", "triplet"], "electronic_energies_of_other_low_spins_over_this_one_eV": {"singlet": {"ωB97M-V": 0.16, "PBE0-D3(BJ)": 0.23, "r²SCAN-D4": 0.21, "B2GP-PLYP-D3(BJ)": 0.21, "note": "This is a mixture of spins (⟨S²⟩ is 0.97 in ωB97M-V), so the pure singlet's gap may differ much. It's probably about twice as large."}}, "starts_relaxed": {"by the learned potential": 28, "by DFT": 6}, "in_ωB97X-D3(BJ)": {"parts": [{"part": "Zr", "count": 1, "Hirshfeld_charge_e": 0.83, "Hirshfeld_spin": 1.92}, {"part": "NEtMe", "count": 1, "distances_Å": {"Zr–N": 1.919}, "Hirshfeld_charge_e": 0.17, "Hirshfeld_spin": 0.08}], "zero_point_energy_eV": 3.008, "atoms_Å": "Zr 0.000 0.000 0.000; C -2.475 2.174 -1.623; C -2.054 1.520 -0.313; N -1.882 0.064 -0.371; C -3.062 -0.746 -0.624; H -1.781 1.916 -2.437; H -3.484 1.845 -1.911; H -2.501 3.268 -1.514; H -2.729 1.790 0.517; H -1.063 1.973 -0.001; H -2.796 -1.810 -0.556; H -3.844 -0.529 0.123; H -3.466 -0.552 -1.630"}}, {"species": "Zr(NEtMe)⁻", "spin": "triplet", "⟨S²⟩_in_ωB97M-V": 2.02, "spins_relaxed": ["singlet", "triplet", "quintet"], "electronic_energies_of_other_low_spins_over_this_one_eV": {"singlet": {"ωB97M-V": 0.27, "PBE0-D3(BJ)": 0.2, "r²SCAN-D4": 0.21, "B2GP-PLYP-D3(BJ)": 0.24, "note": "This is a mixture of spins (⟨S²⟩ is 1.02 in ωB97M-V), so the pure singlet's gap may differ much. It's probably about twice as large."}}, "starts_relaxed": {"by the learned potential": 42, "by DFT": 7}, "in_ωB97X-D3(BJ)": {"parts": [{"part": "Zr", "count": 1, "Hirshfeld_charge_e": -0.59, "Hirshfeld_spin": 1.94}, {"part": "NEtMe", "count": 1, "distances_Å": {"Zr–N": 2.082}, "Hirshfeld_charge_e": -0.41, "Hirshfeld_spin": 0.06}], "zero_point_energy_eV": 2.957, "atoms_Å": "Zr 0.000 0.000 0.000; C 1.114 3.634 -1.677; C 1.003 2.917 -0.323; N 1.379 1.522 -0.342; C 2.794 1.297 -0.511; H 2.151 3.642 -2.050; H 0.490 3.119 -2.425; H 0.777 4.684 -1.600; H -0.049 2.984 0.018; H 1.603 3.479 0.430; H 3.011 0.216 -0.426; H 3.185 1.624 -1.498; H 3.401 1.815 0.266"}}], "notes_on_the_results": {"doubts": ["The methods disagree on the spin of Zr(NEtMe): the quartet is lower in PBE0-D3(BJ) and r²SCAN-D4, by up to 0.09 eV. The relaxed Zr(NEtMe) is taken as the doublet in every method.", "In the reference determinant of B2GP-PLYP-D3(BJ), Zr(NEtMe)⁻ is a mixture of spins (⟨S²⟩ is 2.21, against 2.00 for a pure triplet), which makes B2GP-PLYP-D3(BJ) less sure.", "In B2GP-PLYP-D3(BJ), Zr(NEtMe)⁻ slid away from the electronic state that it started in.", "In the reference determinant of B2GP-PLYP-D3(BJ), Zr(NEtMe)⁻ at the neutral's structure is a mixture of spins (⟨S²⟩ is 2.24, against 2.00 for a pure triplet), which makes B2GP-PLYP-D3(BJ) less sure.", "In B2GP-PLYP-D3(BJ), Zr(NEtMe)⁻ at the neutral's structure slid away from the electronic state that it started in.", "In the reference determinant of B2GP-PLYP-D3(BJ), Zr(NEtMe) at the anion's structure is a mixture of spins (⟨S²⟩ is 0.97, against 0.75 for a pure doublet), which makes B2GP-PLYP-D3(BJ) less sure."]}, "run_times": ["search over shapes, conformers and spins, with the learned potential OrbMol-v2 (13 atoms): 38 s on 4 vCPUs (AMD EPYC).", "ωB97X-D3(BJ) relaxations of a neutral species, with its vibrations, and its single points in four functionals and with spin–orbit coupling, and its ions at that structure, its Hartree–Fock orbitals and its dipole in small fields, in PySCF (13 atoms): 1,454 s on 8 vCPUs (Intel Xeon).", "CCSD(T) in a quadruple-zeta basis, in PySCF, 6 runs (13 atoms): 1,105 to 2,054 s each on 16 vCPUs (AMD EPYC, Intel Xeon).", "search over the ions' shapes, conformers and spins, with the learned potential OrbMol-v2, 2 runs (12 to 13 atoms): 66 to 121 s each on 4 vCPUs (AMD EPYC).", "ωB97X-D3(BJ) relaxations of a cation, with its vibrations, and its single points in four functionals and with spin–orbit coupling, in PySCF (13 atoms): 725 s on 8 vCPUs (AMD EPYC).", "ωB97X-D3(BJ) relaxations of an anion, with its vibrations, and its single points in four functionals and with spin–orbit coupling, in PySCF (13 atoms): 1,693 s on 8 vCPUs (AMD EPYC).", "ωB97X-D3(BJ) relaxations of a neutral species, with its vibrations, and its single points in four functionals and with spin–orbit coupling, and its ions at that structure, its Hartree–Fock orbitals and its dipole in small fields, in PySCF, 2 runs (1 to 12 atoms): 118 to 809 s each on 4 vCPUs (AMD EPYC).", "CCSD(T) in a quadruple-zeta basis, in PySCF, 3 runs (1 atoms): 18 to 35 s each on 4 vCPUs (AMD EPYC).", "ωB97X-D3(BJ) relaxations of a cation, with its vibrations, and its single points in four functionals and with spin–orbit coupling, in PySCF, 2 runs (1 to 12 atoms): 58 to 528 s each on 4 vCPUs (AMD EPYC).", "ωB97X-D3(BJ) relaxations of an anion, with its vibrations, and its single points in four functionals and with spin–orbit coupling, in PySCF, 2 runs (1 to 12 atoms): 65 to 595 s each on 4 vCPUs (AMD EPYC).", "CCSD(T) in a quadruple-zeta basis, in PySCF, 3 runs (12 atoms): 51 to 526 s each on 8 vCPUs (AMD EPYC)."]}